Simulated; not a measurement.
{"formula": "Sc3AgAu2", "space_group": "P4/mmm", "property": "relaxed structure and formation energy", "method": {"name": "r²SCAN", "program": "our DFT code", "known_error": "On alloys and other crystals with few anions or none in our tests, it missed measured formation enthalpies by 0.05 eV per atom and volumes by 1.5% on average. Its competing phases and elements may have used any of our builds. Put on one zero, their energies agreed within 0.13 meV per atom in nine of ten, but about one magnetic run in fifty ended in another state."}, "notes": ["A learned potential took the relaxation's first steps, and DFT finished it. No distortion of lower symmetry was looked for, except any that an order of spins or orbitals brings, so the crystal may be unstable against one.", "The values with spin–orbit coupling rest on a further run, with no atom moved. All the others leave it out. In our tests on six compounds, our DFT code and VASP differed by 0.01 eV per atom on average in the coupling's effect on the formation energy.", "The hull is built from a list of measured and predicted phases of these elements, in the same method. Most of those were relaxed by a learned potential and then loosely by DFT, which in a few left the potential's cell as it was.", "In our tests the cohesive energies of 22 transition metals missed by 0.4 eV per atom on average, and a compound carries its elements' errors in proportion.", "The states at the Fermi level are averaged over about 0.1 eV.", "A label such as Sc1 counts that element's sites, in the structure's order.", "The formation energy is relative to hcp Sc (ferromagnetic in r²SCAN, unlike the real metal; the moments lower that metal by about 40 meV per Sc atom), fcc Ag and fcc Au.", "Our list of phases has no other structure of this formula, so none was compared."], "structure": {"cell": {"a": 3.401, "c": 10.134}, "sites": [["Sc", "1a", 0, 0, 0], ["Sc", "2g", 0, 0, 0.3295], ["Ag", "1d", 0.5, 0.5, 0.5], ["Au", "2h", 0.5, 0.5, 0.1668]], "relaxed_in": "r²SCAN", "before_relaxation": {"source": "a calculated one from the Alexandria database", "space_group": "P4/mmm", "cell": {"a": 3.401, "c": 10.303}, "sites": [["Sc", "1a", 0, 0, 0], ["Sc", "2g", 0, 0, 0.3297], ["Ag", "1d", 0.5, 0.5, 0.5], ["Au", "2h", 0.5, 0.5, 0.1673]]}}, "values": {"formation_energy_eV_per_atom": -0.666, "energy_above_hull_meV_per_atom": 16, "cohesive_energy_eV_per_atom": 4.3, "band_gap_eV": 0.0, "states_at_fermi_level_per_eV_per_atom": 0.62, "unenhanced_sommerfeld_coefficient_mJ_per_K2_per_mol_of_atoms": 1.46, "density_g_per_cm3": 9.02, "volume_Å3_per_atom": 19.54, "magnetic_order": "none", "formation_energy_with_spin_orbit_eV_per_atom": -0.691, "band_gap_with_spin_orbit_eV": 0.0, "states_at_fermi_level_with_spin_orbit_per_eV_per_atom": 0.66, "dimensions_of_bonding": 3, "is_polar": false, "nearest_neighbours_Å": {"Sc–Au": 2.92, "Sc–Ag": 2.96}, "neighbours": {"Sc1": "8 Au at 2.94 Å and 6 Sc (2 at 3.34 and 4 at 3.40 Å)", "Sc2": "4 Au at 2.92 Å, 4 Ag at 2.96 Å and 6 Sc (1 at 3.34, 4 at 3.40 and 1 at 3.46 Å)", "Ag": "8 Sc at 2.96 Å, 2 Au at 3.38 Å and 4 Ag at 3.40 Å", "Au": "8 Sc (4 at 2.92 and 4 at 2.94 Å), 1 Ag at 3.38 Å and 5 Au (1 at 3.38 and 4 at 3.40 Å)"}, "lowest_mixture_of_other_formulas": [{"formula": "ScAu", "space_group": "Cmcm", "share_of_atoms": 0.5, "formation_energy_eV_per_atom": -0.86, "structure_is_by_analogy": true}, {"formula": "ScAg2", "space_group": "I4/mmm", "share_of_atoms": 0.25, "formation_energy_eV_per_atom": -0.292, "structure_is_from": "the Materials Project"}, {"formula": "Sc2Au", "space_group": "Pnma", "share_of_atoms": 0.25, "formation_energy_eV_per_atom": -0.715, "structure_is_from": "the Materials Project"}], "energy_above_that_mixture_meV_per_atom": 16}, "notes_on_the_results": {"notes": ["The ScAu in the mixture lies 5 meV per atom below a measured form, which is in space group Pm-3m (COD 1510291).", "The relaxed crystal is itself among the listed phases, one from Alexandria.", "No lower state came from starting with parallel or opposed spins."]}, "run_times": {"relaxation_and_ground_state": ["The learned potential PET-MAD, first guess at the structure, which DFT may not use (6 atoms): 14 s on 4 vCPUs (AMD EPYC).", "Our DFT code, r²SCAN single point, 12 runs: from 7 s (6 atoms, 288 k-points, light settings) to 22 s (12 atoms, 144 k-points, spin-polarised, light settings) on 4 vCPUs (AMD EPYC), summing to 2.7 min.", "Our DFT code, r²SCAN relaxation (6 atoms, 324 k-points, 5 steps): 13 s on 4 vCPUs (AMD EPYC).", "Our DFT code, r²SCAN relaxation (6 atoms, 726 k-points, 5 steps): 10 s on 16 vCPUs (AMD EPYC).", "Our DFT code, r²SCAN single point with band energies (6 atoms, 384 k-points, bands at 196 k-points): 13 s on 4 vCPUs (AMD EPYC).", "Our DFT code, r²SCAN single point with density of states (6 atoms, 144 k-points, 1,152-point k-mesh for the density of states): 12 s on 4 vCPUs (AMD EPYC).", "Our DFT code, r²SCAN+SOC single point with density of states (6 atoms, 144 k-points, 1,152-point k-mesh for the density of states): 13 s on 16 vCPUs (AMD EPYC).", "Together these used 20 vCPU-minutes."]}}